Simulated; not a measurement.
{"subject": "Diffusion of Ni along the coincidence interface of Cu(111) with Ta-terminated WC-type TaN(0001)", "series": ["Solutes and the host's own atoms diffusing along the coincidence interface of Cu(111) with Ta-terminated WC-type TaN(0001), in which the moving element changes", "Diffusion of Ni along interfaces of Cu (fcc), in which the liner or cap changes"], "method": "Plane-wave PAW r²SCAN, at a cutoff of 510 eV, with no spin–orbit coupling, zero-point energy, tunnelling or entropy. The periodic cell has 147 sites and one defect, 8.8 Å from its images. Its size is fixed, as are the atoms at its second interface, 14.7 Å away through the Cu and 11.0 Å on the other side. The perfect crystal's cell has 108 sites, and meshes that are about as dense. A learned potential proposed the defect's forms and the hops between them, some of several atoms at once, from 4.5 Å into the Cu, where heights are negative, to 1.0 Å beyond the interface. The guest wasn't tried on the sites of the TaN or inside that, where it may lie lower. An optimiser of ours then relaxed on r²SCAN's forces the forms that might be lowest, and the forms and saddles of the lowest routes, aiming at 0.03 eV/Å, on 6 k-points and with a Gaussian smearing of 0.25 eV. It passed by those of the host's hops that the potential, corrected by the case's DFT results, put about 0.3 eV or more under their route's top. Hops in which atoms pass from site to site in a ring round the cell were left out. Each relaxed hop was traced from end to end, in steps that move no atom by more than about 1 Å, so a short one may have no points but its ends and its top. No frequencies were calculated. Each energy is a single point on 33 k-points, with a search for lower electronic states, extrapolated from a smearing of 0.15 eV. There the program solves a few k-points and interpolates to the rest, and the search's trials take a coarser mesh. The other methods are such single points on r²SCAN's deciding structures, on 33 k-points, scaled to their own volume of Cu: PBEsol (480 eV, lengths × 0.9964) and RPBE (480 eV, lengths × 1.0269). Lengths, charges and moments are r²SCAN's. A route is a chain of hops that carries Ni on without end, at least partly along the named direction, and its migration barrier is its highest point over that defect's lowest form. A guest and its vacancy or extra atom travel together, within about half the cell's width, so routes on which they part are left out. Each activation energy counts from the lowest state in its own cell, so where the interface binds the mover it can have a higher one than the crystal and still carry more. An activation energy adds the cost of forming that defect from the lowest state of Ni in the same cell, with the host's atoms taken from or given to the perfect crystal.", "known_errors": "In random cases without a gap, a second search, twice as hard and on another potential, changed the easiest direction's value by 0.03 eV on average (2% of the mean value), and by over 0.1 eV in 4 of 32, and the other direction's by 0.02 eV on average (1% of the mean value), and by over 0.1 eV in 3 of 32. In tests, mostly of metals' grain boundaries, a new search in a cell of about twice the area changed the easiest direction's value by 0.15 eV on average (8% of the mean value), and by over 0.1 eV in 7 of 12, and the other direction's by 0.13 eV on average (6% of the mean value), and by over 0.1 eV in 3 of 11. One ordered boundary or interface at 0 K isn't a real one, which is more disordered and has many routes.", "lab_check": "This sort missed its lab check, of activation energies along wires' interfaces. Differences between liners or caps were off by 0.39 eV, or 128% of their measured size. Real liners and caps are often amorphous, and ours are crystals.", "clean_interface": {"method": "r²SCAN", "surface_cells_of_wire_and_partner": [4, 3], "angle_between_their_shortest_lattice_vectors_deg": 30.0, "wire_strain_percent": 0, "partner_principal_strains_percent": [-0.6, -0.6], "wire_thickness_A": 14.7, "partner_thickness_A": 11.0, "wire_atoms_in_a_full_layer": 12, "wire_atoms_added_at_the_interface": 0, "wires_outer_layers": [{"atoms": 12, "spacing_from_the_partners_first_layer_A": 2.31}], "pairs_across_the_interface": {"Cu-N": {"shortest_A": 3.84}, "Cu-Ta": {"shortest_A": 2.54, "within_3.62_A": {"pairs_per_nm2": 54.2, "mean_A": 2.9}}}, "work_of_separation_J_m2": 3.86, "work_of_parting_one_layer_within_the_wire_J_m2": 3.1, "found_by": "learned potentials' searches over translations and the number of the wire's atoms, with the lowest forms relaxed in r²SCAN. The orientation and termination were chosen, and the interface was kept sharp."}, "in_the_perfect_crystal": [{"defect": "Ni on a site", "searched": {"PET-MAD": {"starts": 5, "forms": 1}, "r²SCAN": {"forms": 1}}, "forms": [{"form": "A", "Ni": {"neighbours_A": {"Cu": [2.51, 2.51, 2.51, 2.51, 2.52, 2.52, 2.52, 2.52, 2.52, 2.52, 2.52, 2.52]}, "next_atom_beyond_those_A": 3.57, "Voronoi_volume_A3": 11.3, "from_the_nearest_Cu_site_A": 0.0, "Bader_charge_e": -0.08, "moment_muB": 0.0}, "over_the_lowest_form_eV": {"r²SCAN": 0.0}}], "lowest_form_over_the_lowest_state_of_Ni_here_eV": {"r²SCAN": 0.0, "PBEsol": 0.0, "RPBE": 0.0}}, {"defect": "Ni in place of Cu, with one Cu vacancy", "searched": {"PET-MAD": {"starts": 20, "forms": 6, "paths": 10}, "r²SCAN": {"forms": 6, "paths": 2}}, "forms": [{"form": "A", "Ni": {"neighbours_A": {"Cu": [2.51, 2.51, 2.51, 2.51, 2.51, 2.51, 2.51, 2.51, 2.52, 2.52, 2.52, 2.52]}, "next_atom_beyond_those_A": 3.57, "Voronoi_volume_A3": 11.2, "from_the_nearest_Cu_site_A": 0.01, "Bader_charge_e": -0.09, "moment_muB": 0.0}, "emptiest_Cu_site_before_it_was_emptied": {"neighbours_A": {"Cu": [2.53, 2.53, 2.53, 2.53, 2.53, 2.53, 2.53, 2.53, 2.53, 2.53, 2.53, 2.53]}, "next_atom_beyond_those_A": 3.58, "Voronoi_volume_A3": 11.4}, "nearest_atom_to_that_site_now_A": 2.49, "Ni_to_that_A": 3.57, "over_the_lowest_form_eV": {"r²SCAN": 0.0}}, {"form": "B", "Ni": {"neighbours_A": {"Cu": [2.51, 2.51, 2.51, 2.51, 2.51, 2.52, 2.52, 2.52, 2.52, 2.52, 2.52, 2.54]}, "next_atom_beyond_those_A": 3.57, "Voronoi_volume_A3": 11.3, "from_the_nearest_Cu_site_A": 0.0, "Bader_charge_e": -0.08, "moment_muB": 0.0}, "emptiest_Cu_site_before_it_was_emptied": {"neighbours_A": {"Cu": [2.53, 2.53, 2.53, 2.53, 2.53, 2.53, 2.53, 2.53, 2.53, 2.53, 2.53, 2.53]}, "next_atom_beyond_those_A": 3.58, "Voronoi_volume_A3": 11.4}, "nearest_atom_to_that_site_now_A": 2.49, "Ni_to_that_A": 5.06, "over_the_lowest_form_eV": {"r²SCAN": 0.04}}, {"form": "C", "Ni": {"neighbours_A": {"Cu": [2.49, 2.49, 2.49, 2.49, 2.51, 2.51, 2.51, 2.51, 2.51, 2.51, 2.51]}, "next_atom_beyond_those_A": 3.56, "Voronoi_volume_A3": 11.9, "from_the_nearest_Cu_site_A": 0.0, "Bader_charge_e": -0.08, "moment_muB": 0.0}, "emptiest_Cu_site_before_it_was_emptied": {"neighbours_A": {"Cu": [2.53, 2.53, 2.53, 2.53, 2.53, 2.53, 2.53, 2.53, 2.53, 2.53, 2.53, 2.53]}, "next_atom_beyond_those_A": 3.58, "Voronoi_volume_A3": 11.4}, "nearest_atom_to_that_site_now_A": 2.48, "Ni_to_that_A": 2.53, "over_the_lowest_form_eV": {"r²SCAN": 0.09}}], "lowest_form_over_the_lowest_state_of_Ni_here_eV": {"r²SCAN": 1.14, "PBEsol": 1.24, "RPBE": 0.99}, "main_hops": [{"hop": 1, "between_forms": ["C", "C"], "atoms_that_move_A": [["Ni", 2.52]], "Ni_at_the_top": {"neighbours_A": {"Cu": [2.33, 2.33, 2.33, 2.33, 2.69, 2.7, 2.7, 2.7]}, "next_atom_beyond_those_A": 3.3, "Voronoi_volume_A3": 14.2, "Bader_charge_e": 0.02, "moment_muB": -0.0}, "top_over_its_two_ends_eV": {"r²SCAN": [1.05, 1.05]}, "top_over_the_lowest_form_eV": {"r²SCAN": 1.14}}], "lowest_route_in_any_direction": {"hops_in_a_repeat": 5, "repeat_A": 2.53, "highest_hop": 1, "migration_barrier_eV": {"r²SCAN": 1.14, "PBEsol": 1.14, "RPBE": 0.99}}}, {"defect": "Ni as an interstitial, or on a site beside an interstitial Cu atom", "not_calculated": "The learned potential put this defect's forms, and any routes that it found, over 1 eV above another's."}], "at_the_interface": [{"defect": "Ni on a site", "searched": {"PET-MAD": {"starts": 20, "forms": 4}, "r²SCAN": {"forms": 2}}, "forms": [{"form": "A", "Ni": {"height_A": -1.04, "neighbours_A": {"Cu": [2.34, 2.52, 2.54, 2.54, 2.54, 2.57, 2.6, 2.69, 2.72], "Ta": [2.42, 3.01, 3.03]}, "next_atom_beyond_those_A": 3.49, "Voronoi_volume_A3": 12.5, "from_the_nearest_Cu_site_A": 0.12, "Bader_charge_e": -0.32, "moment_muB": -0.0}, "over_the_lowest_form_eV": {"r²SCAN": 0.0}}], "lowest_form_over_the_lowest_state_of_Ni_here_eV": {"r²SCAN": 0.0, "PBEsol": 0.0, "RPBE": 0.0}}, {"defect": "Ni in place of Cu, with one Cu vacancy", "searched": {"PET-MAD": {"starts": 96, "forms": 69, "paths": 102}, "r²SCAN": {"forms": 13, "paths": 4, "further_tops_looked_at": 3}}, "forms": [{"form": "A", "Ni": {"height_A": -0.96, "neighbours_A": {"Cu": [2.47, 2.49, 2.52, 2.56, 2.56, 2.65, 2.67, 2.79, 2.82], "Ta": [2.48, 2.75, 2.96]}, "next_atom_beyond_those_A": 3.43, "Voronoi_volume_A3": 12.9, "from_the_nearest_Cu_site_A": 0.39, "Bader_charge_e": -0.37, "moment_muB": 0.0}, "emptiest_Cu_site_before_it_was_emptied": {"height_A": -1.16, "neighbours_A": {"Cu": [2.36, 2.48, 2.54, 2.54, 2.54, 2.55, 2.55, 2.61, 2.7], "Ta": [2.54]}, "next_atom_beyond_those_A": 3.12, "Voronoi_volume_A3": 12.6}, "nearest_atom_to_that_site_now_A": 1.68, "Ni_to_that_A": 3.76, "over_the_lowest_form_eV": {"r²SCAN": 0.0}}, {"form": "B", "Ni": {"height_A": -0.95, "neighbours_A": {"Cu": [2.33, 2.48, 2.51, 2.54, 2.56, 2.56, 2.57, 2.76], "Ta": [2.46, 2.75, 3.02]}, "next_atom_beyond_those_A": 3.48, "Voronoi_volume_A3": 12.7, "from_the_nearest_Cu_site_A": 0.37, "Bader_charge_e": -0.4, "moment_muB": 0.0}, "emptiest_Cu_site_before_it_was_emptied": {"height_A": -1.16, "neighbours_A": {"Cu": [2.36, 2.48, 2.54, 2.54, 2.54, 2.55, 2.55, 2.61, 2.7], "Ta": [2.54]}, "next_atom_beyond_those_A": 3.12, "Voronoi_volume_A3": 12.6}, "nearest_atom_to_that_site_now_A": 1.56, "Ni_to_that_A": 2.47, "host_atoms_well_off_their_sites": 1, "over_the_lowest_form_eV": {"r²SCAN": 0.01}}, {"form": "C", "Ni": {"height_A": -0.96, "neighbours_A": {"Cu": [2.34, 2.51, 2.52, 2.52, 2.56, 2.56, 2.65, 2.69], "Ta": [2.46, 2.77, 3.02]}, "next_atom_beyond_those_A": 3.52, "Voronoi_volume_A3": 12.9, "from_the_nearest_Cu_site_A": 0.35, "Bader_charge_e": -0.38, "moment_muB": 0.0}, "emptiest_Cu_site_before_it_was_emptied": {"height_A": -1.16, "neighbours_A": {"Cu": [2.36, 2.48, 2.54, 2.54, 2.54, 2.55, 2.55, 2.61, 2.7], "Ta": [2.54]}, "next_atom_beyond_those_A": 3.12, "Voronoi_volume_A3": 12.6}, "nearest_atom_to_that_site_now_A": 1.63, "Ni_to_that_A": 2.48, "over_the_lowest_form_eV": {"r²SCAN": 0.02}}, {"form": "D", "Ni": {"height_A": -0.99, "neighbours_A": {"Cu": [2.36, 2.41, 2.5, 2.5, 2.56, 2.63, 2.78, 2.92], "Ta": [2.44, 2.73]}, "next_atom_beyond_those_A": 3.16, "Voronoi_volume_A3": 12.9, "from_the_nearest_Cu_site_A": 0.49, "Bader_charge_e": -0.37, "moment_muB": 0.0}, "emptiest_Cu_site_before_it_was_emptied": {"height_A": -1.12, "neighbours_A": {"Cu": [2.36, 2.36, 2.36, 2.57, 2.57, 2.57, 2.7, 2.7, 2.7], "Ta": [2.82, 2.82, 2.82]}, "next_atom_beyond_those_A": 3.6, "Voronoi_volume_A3": 12.3}, "nearest_atom_to_that_site_now_A": 1.54, "Ni_to_that_A": 3.93, "host_atoms_well_off_their_sites": 3, "over_the_lowest_form_eV": {"r²SCAN": 0.03}}, {"form": "E", "Ni": {"height_A": -0.96, "neighbours_A": {"Cu": [2.3, 2.44, 2.46, 2.48, 2.5, 2.57, 2.72, 2.88], "Ta": [2.46, 2.75]}, "next_atom_beyond_those_A": 3.07, "Voronoi_volume_A3": 12.6, "from_the_nearest_Cu_site_A": 1.17, "Bader_charge_e": -0.38, "moment_muB": 0.0}, "emptiest_Cu_site_before_it_was_emptied": {"height_A": -1.16, "neighbours_A": {"Cu": [2.36, 2.48, 2.54, 2.54, 2.54, 2.55, 2.55, 2.61, 2.7], "Ta": [2.54]}, "next_atom_beyond_those_A": 3.12, "Voronoi_volume_A3": 12.6}, "nearest_atom_to_that_site_now_A": 1.42, "Ni_to_that_A": 2.64, "host_atoms_well_off_their_sites": 7, "over_the_lowest_form_eV": {"r²SCAN": 0.07}}], "lowest_form_over_the_lowest_state_of_Ni_here_eV": {"r²SCAN": 0.77, "PBEsol": 0.85, "RPBE": 0.69}, "main_hops": [{"hop": 1, "between_forms": ["one that isn't listed", "one that isn't listed"], "atoms_that_move_A": [["Cu", 2.55], ["Cu", 1.97]], "Cu_at_the_top": {"height_A": -1.18, "neighbours_A": {"Cu": [2.27, 2.34, 2.38, 2.51, 2.55, 2.58], "Ta": [2.51]}, "next_atom_beyond_those_A": 3.03, "Voronoi_volume_A3": 13.2, "Bader_charge_e": -0.17, "moment_muB": 0.0}, "top": "A saddle that converged only to 0.24 eV/Å.", "top_over_the_lowest_form_eV": {"r²SCAN": 0.64}}, {"hop": 2, "between_forms": ["C", "D"], "atoms_that_move_A": [["Ni", 2.9], ["Cu", 1.73], ["Cu", 1.11]], "Ni_at_the_top": {"height_A": -1.01, "neighbours_A": {"Cu": [2.32, 2.34, 2.45, 2.52, 2.66, 2.84], "Ta": [2.48, 2.73]}, "next_atom_beyond_those_A": 3.0, "Voronoi_volume_A3": 14.2, "Bader_charge_e": -0.34, "moment_muB": -0.0}, "top_over_its_two_ends_eV": {"r²SCAN": [0.64, 0.64]}, "top_over_the_lowest_form_eV": {"r²SCAN": 0.67}}], "lowest_route_along_[-101]": {"highest_hop": 2, "migration_barrier_eV": {"r²SCAN": 0.67, "PBEsol": 0.67, "RPBE": 0.54}}, "lowest_route_along_[1-21]": {"highest_hop": 2, "migration_barrier_eV": {"r²SCAN": 0.67, "PBEsol": 0.67, "RPBE": 0.54}}}, {"defect": "Ni as an interstitial, or on a site beside an interstitial Cu atom", "no_result": "No form of it was relaxed at the interface in an otherwise unchanged host."}], "result": {"in the perfect crystal": {"carried_in_r²SCAN_by": "Ni in place of Cu, with one Cu vacancy", "activation_energy_eV": {"r²SCAN": 2.28, "PBEsol": 2.38, "RPBE": 1.98}}, "along [-101]": {"carried_in_r²SCAN_by": "Ni in place of Cu, with one Cu vacancy", "activation_energy_eV": {"r²SCAN": 1.43, "PBEsol": 1.52, "RPBE": 1.23}}, "along [1-21]": {"carried_in_r²SCAN_by": "Ni in place of Cu, with one Cu vacancy", "activation_energy_eV": {"r²SCAN": 1.43, "PBEsol": 1.52, "RPBE": 1.23}}, "segregation_energy_eV_negative_if_bound": {"r²SCAN": -0.3, "PBEsol": -0.29, "RPBE": -0.28}, "easiest_top_over_the_lowest_state_in_the_perfect_crystal_eV": {"r²SCAN": 1.13, "PBEsol": 1.23, "RPBE": 0.96}, "easiest_direction_less_the_perfect_crystal_eV": {"r²SCAN": -0.85, "PBEsol": -0.86, "RPBE": -0.75}, "agreement": "The methods agree on the sign. In r²SCAN, PBEsol and RPBE the activation energy is lower along the interface. They span 0.11 eV, or 13% of the largest.", "with_the_segregation_energy_counted": {"about": "That difference plus the segregation energy is the change in the activation energy of the flux of Ni, while it's dilute and in equilibrium with the perfect crystal. A strongly bound one soon fills its sites, and then gains less.", "easiest_direction_less_the_perfect_crystal_eV": {"r²SCAN": -1.15, "PBEsol": -1.15, "RPBE": -1.02}, "agreement": "The methods agree on the sign. In r²SCAN, PBEsol and RPBE that flux has a lower activation energy along the interface. They span 0.13 eV, or 11% of the largest."}, "log10_rates": {"about": "The common logarithm of (kT/h) exp(−E/kT), per second, with that activation energy as E. The prefactor is assumed, and entropies and correlation are left out, so it may be off by a few powers of ten.", "at_100_C": {"easiest direction": {"r²SCAN": -6.4, "PBEsol": -7.6, "RPBE": -3.7, "spread": 3.9}, "perfect crystal": {"r²SCAN": -17.9, "PBEsol": -19.3, "RPBE": -13.9, "spread": 5.4}}, "at_400_C": {"easiest direction": {"r²SCAN": 2.4, "PBEsol": 1.8, "RPBE": 3.9, "spread": 2.1}, "perfect crystal": {"r²SCAN": -3.9, "PBEsol": -4.7, "RPBE": -1.7, "spread": 3.0}}}}, "structures": {"of": "Ni in place of Cu, with one Cu vacancy, at the interface, relaxed in r²SCAN", "cell_A": [[7.5849, 4.3791, 0.0], [-7.5849, 4.3791, 0.0], [0.0, 0.0, 25.7241]], "interface_at_z_A": 12.86, "symbols": "N N N Ta Ta Ta N N N Ta Ta Ta N N N Ta Ta Ta Cu Cu Cu Cu Cu Cu Cu Cu Cu Cu Cu Cu Ta Ta Ta N N N Ta Ta Ta N N N Ta Ta Ta Ta Ta Ta N N N Ta Ta Ta N N N Ta Ta Ta Ta Ta Ta N N N Ta Ta Ta N N N Ta Ta Ta Cu Cu Cu Cu Cu Cu Cu Cu Cu Cu Cu Cu Cu Cu Cu Cu Cu Cu Cu Cu Cu Cu Cu Cu Cu Cu Cu Cu Cu Cu Cu Cu Cu Cu Cu Cu Cu Cu Cu Cu Cu Cu Cu Cu Cu Cu Cu Cu Cu Cu Cu Cu Cu Cu Cu Cu Cu Cu Cu Cu Cu Cu Cu Cu Cu Cu Cu Cu Cu Cu Ni", "lowest_form_A": [[2.48, 4.38, 21.23], [2.49, 1.46, 21.23], [-0.05, 2.93, 21.23], [1.62, 0.02, 22.7], [4.19, 1.46, 22.7], [1.63, 2.9, 22.7], [-0.05, 8.76, 21.23], [-0.04, 5.84, 21.23], [-2.58, 7.31, 21.23], [-0.9, 4.4, 22.7], [1.66, 5.84, 22.7], [-0.9, 7.28, 22.7], [5.01, 8.76, 21.23], [5.01, 5.84, 21.23], [2.48, 7.31, 21.23], [4.15, 4.4, 22.7], [6.72, 5.84, 22.7], [4.15, 7.28, 22.7], [0.8, 1.46, 24.98], [-0.38, 3.5, 25.01], [2.15, 3.8, 25.01], [3.15, 1.46, 25.01], [-1.73, 5.84, 24.98], [-2.91, 7.88, 25.01], [-0.38, 8.18, 25.01], [0.62, 5.84, 25.01], [3.32, 5.84, 24.98], [2.14, 7.88, 25.01], [4.68, 8.18, 25.01], [5.68, 5.84, 25.01], [1.58, 0.01, 14.01], [4.17, 1.46, 14.0], [1.59, 2.9, 13.99], [2.45, 4.37, 15.48], [2.46, 1.46, 15.48], [-0.09, 2.91, 15.46], [1.62, 0.0, 16.9], [4.14, 1.46, 16.91], [1.62, 2.92, 16.9], [5.0, 0.0, 18.36], [2.47, 1.46, 18.35], [-0.06, 2.92, 18.35], [1.63, 0.0, 19.8], [4.16, 1.46, 19.8], [1.63, 2.92, 19.8], [-0.93, 4.39, 14.02], [1.65, 5.84, 14.0], [-0.93, 7.29, 14.02], [-0.09, 8.77, 15.46], [-0.06, 5.84, 15.48], [-2.6, 7.3, 15.49], [-0.91, 4.38, 16.9], [1.62, 5.84, 16.91], [-0.91, 7.3, 16.91], [2.46, 4.38, 18.35], [-0.06, 5.84, 18.36], [-2.59, 7.3, 18.36], [-0.9, 4.38, 19.8], [1.63, 5.84, 19.8], [-0.9, 7.3, 19.8], [4.12, 4.37, 14.04], [6.64, 5.83, 13.9], [4.12, 7.3, 14.05], [4.99, 8.76, 15.49], [4.98, 5.84, 15.47], [2.45, 7.3, 15.49], [4.15, 4.38, 16.91], [6.67, 5.84, 16.88], [4.15, 7.3, 16.91], [7.52, 4.38, 18.35], [5.0, 5.84, 18.35], [2.46, 7.3, 18.36], [4.16, 4.38, 19.8], [6.69, 5.84, 19.8], [4.16, 7.3, 19.8], [2.1, 0.7, 1.38], [0.89, 2.92, 1.37], [3.38, 2.92, 1.37], [4.63, 0.77, 1.38], [3.44, 0.0, 3.44], [2.17, 2.19, 3.45], [-0.36, 2.2, 3.45], [0.9, 0.0, 3.46], [0.96, 1.46, 5.53], [-0.31, 3.66, 5.52], [2.22, 3.66, 5.52], [3.49, 1.47, 5.51], [2.29, 0.74, 7.59], [1.0, 2.93, 7.58], [3.53, 2.94, 7.59], [4.81, 0.74, 7.59], [3.6, -0.02, 9.66], [2.28, 2.25, 9.63], [-0.21, 2.17, 9.68], [1.1, 0.0, 9.68], [3.46, 1.49, 11.61], [1.11, 1.47, 11.74], [-0.07, 3.54, 11.76], [-0.43, 5.08, 1.38], [-1.64, 7.3, 1.37], [0.85, 7.3, 1.37], [2.11, 5.15, 1.38], [0.9, 4.38, 3.44], [-0.35, 6.57, 3.45], [-2.88, 6.58, 3.45], [-1.63, 4.38, 3.45], [-1.57, 5.85, 5.52], [-2.84, 8.04, 5.53], [-0.3, 8.04, 5.53], [0.96, 5.85, 5.51], [-0.25, 5.13, 7.58], [-1.53, 7.32, 7.58], [1.03, 7.31, 7.59], [2.28, 5.11, 7.6], [1.07, 4.37, 9.66], [-0.24, 6.64, 9.62], [-2.74, 6.57, 9.65], [-1.43, 4.4, 9.66], [-0.09, 8.17, 11.77], [0.91, 5.85, 11.61], [-1.46, 5.85, 11.75], [-2.6, 7.92, 11.79], [4.62, 5.08, 1.38], [3.42, 7.3, 1.37], [5.91, 7.3, 1.37], [7.16, 5.15, 1.38], [5.96, 4.38, 3.45], [4.7, 6.57, 3.46], [2.18, 6.58, 3.45], [3.43, 4.38, 3.45], [3.49, 5.84, 5.53], [2.23, 8.04, 5.52], [4.75, 8.04, 5.53], [6.02, 5.84, 5.54], [4.81, 5.12, 7.62], [3.54, 7.3, 7.6], [6.07, 7.31, 7.6], [7.33, 5.11, 7.62], [6.11, 4.41, 9.73], [4.88, 6.61, 9.68], [2.36, 6.53, 9.68], [3.62, 4.38, 9.72], [5.01, 8.13, 11.78], [4.0, 5.84, 11.81], [2.5, 7.82, 11.79], [2.46, 3.92, 11.9]], "top_of_the_easiest_route_A": [[2.48, 4.38, 21.23], [2.49, 1.46, 21.23], [-0.05, 2.93, 21.23], [1.62, 0.02, 22.7], [4.19, 1.46, 22.7], [1.63, 2.9, 22.7], [-0.05, 8.76, 21.23], [-0.04, 5.84, 21.23], [-2.58, 7.31, 21.23], [-0.9, 4.4, 22.7], [1.66, 5.84, 22.7], [-0.9, 7.28, 22.7], [5.01, 8.76, 21.23], [5.01, 5.84, 21.23], [2.48, 7.31, 21.23], [4.15, 4.4, 22.7], [6.72, 5.84, 22.7], [4.15, 7.28, 22.7], [0.8, 1.46, 24.98], [-0.38, 3.5, 25.01], [2.15, 3.8, 25.01], [3.15, 1.46, 25.01], [-1.73, 5.84, 24.98], [-2.91, 7.88, 25.01], [-0.38, 8.18, 25.01], [0.62, 5.84, 25.01], [3.32, 5.84, 24.98], [2.14, 7.88, 25.01], [4.68, 8.18, 25.01], [5.68, 5.84, 25.01], [1.63, 0.03, 14.02], [4.15, 1.5, 13.91], [1.61, 2.98, 13.96], [2.47, 4.4, 15.48], [2.47, 1.49, 15.44], [-0.06, 2.94, 15.47], [1.63, 0.02, 16.9], [4.16, 1.47, 16.88], [1.63, 2.93, 16.89], [5.0, 0.01, 18.35], [2.48, 1.47, 18.34], [-0.05, 2.93, 18.35], [1.64, 0.01, 19.8], [4.16, 1.46, 19.8], [1.64, 2.92, 19.8], [-0.92, 4.41, 14.01], [1.65, 5.89, 14.04], [-0.91, 7.3, 14.03], [-0.05, 8.77, 15.49], [-0.06, 5.85, 15.49], [-2.59, 7.3, 15.47], [-0.9, 4.39, 16.9], [1.63, 5.85, 16.91], [-0.9, 7.31, 16.91], [2.48, 4.39, 18.35], [-0.05, 5.85, 18.36], [-2.58, 7.3, 18.35], [-0.89, 4.38, 19.8], [1.64, 5.84, 19.8], [-0.89, 7.3, 19.8], [4.16, 4.41, 14.03], [6.73, 5.85, 14.0], [4.15, 7.28, 14.01], [4.99, 8.76, 15.46], [5.02, 5.85, 15.48], [2.48, 7.32, 15.49], [4.16, 4.39, 16.91], [6.69, 5.85, 16.9], [4.16, 7.31, 16.9], [7.53, 4.39, 18.36], [5.01, 5.85, 18.35], [2.48, 7.31, 18.36], [4.16, 4.38, 19.8], [6.69, 5.84, 19.8], [4.16, 7.3, 19.8], [2.06, 0.68, 1.38], [0.86, 2.89, 1.38], [3.35, 2.9, 1.37], [4.6, 0.74, 1.38], [3.37, -0.05, 3.45], [2.11, 2.14, 3.45], [-0.43, 2.15, 3.45], [0.83, -0.05, 3.45], [0.86, 1.39, 5.52], [-0.41, 3.58, 5.53], [2.12, 3.58, 5.53], [3.4, 1.39, 5.53], [2.15, 0.64, 7.57], [0.87, 2.82, 7.6], [3.41, 2.82, 7.6], [4.68, 0.64, 7.65], [3.41, -0.08, 9.72], [2.15, 2.06, 9.63], [-0.38, 2.04, 9.69], [0.94, -0.11, 9.62], [1.11, 1.28, 11.73], [-0.24, 3.3, 11.79], [-0.47, 5.05, 1.38], [-1.67, 7.27, 1.38], [0.82, 7.28, 1.37], [2.07, 5.12, 1.38], [0.84, 4.33, 3.45], [-0.42, 6.51, 3.46], [-2.95, 6.53, 3.46], [-1.7, 4.33, 3.46], [-1.67, 5.77, 5.55], [-2.93, 7.96, 5.54], [-0.41, 7.96, 5.52], [0.86, 5.76, 5.52], [-0.37, 5.02, 7.61], [-1.66, 7.22, 7.61], [0.87, 7.2, 7.58], [2.15, 5.01, 7.61], [0.94, 4.21, 9.7], [-0.38, 6.49, 9.65], [-2.91, 6.45, 9.75], [-1.57, 4.27, 9.69], [-0.08, 8.02, 11.73], [0.73, 5.57, 11.71], [-1.56, 5.83, 11.76], [-2.5, 7.94, 11.8], [4.59, 5.06, 1.38], [3.38, 7.27, 1.38], [5.87, 7.28, 1.37], [7.13, 5.12, 1.38], [5.89, 4.34, 3.45], [4.63, 6.52, 3.46], [2.1, 6.53, 3.45], [3.36, 4.33, 3.46], [3.38, 5.77, 5.53], [2.12, 7.96, 5.51], [4.65, 7.96, 5.54], [5.91, 5.77, 5.53], [4.67, 5.03, 7.61], [3.38, 7.22, 7.6], [5.93, 7.21, 7.62], [7.2, 5.02, 7.59], [5.98, 4.31, 9.68], [4.61, 6.51, 9.67], [2.13, 6.42, 9.68], [3.47, 4.21, 9.68], [4.76, 8.28, 11.76], [5.52, 5.92, 11.79], [3.13, 5.29, 11.79], [2.39, 7.63, 11.82], [2.9, 2.78, 11.85]]}, "run_times": ["search for forms and paths on the learned potential PET-MAD, 20 runs (107 to 148 atoms): 2 to 5,309 s each on 8 vCPUs (AMD EPYC, Intel Xeon).", "search for forms and paths on the learned potential PET-MAD, 3 runs (146 to 148 atoms): 2 to 1,877 s each on 16 vCPUs (AMD EPYC).", "force constants on the learned potential PET-MAD, from which DFT's optimiser starts, 18 runs (146 to 148 atoms): 56 to 151 s each on 8 vCPUs (AMD EPYC, Intel Xeon).", "r²SCAN relaxations of forms, paths and saddles in the DFT code, 23 runs (146 to 148 atoms): 35 to 569 s each on one H100.", "r²SCAN single point, with a search for lower electronic states, in the DFT code, 14 runs (107 to 147 atoms): 31 to 61 s each on one H100.", "PBEsol stresses of the perfect crystal, for its lattice, in the DFT code (1 atoms): 4 s on 16 vCPUs (AMD EPYC).", "PBEsol single point, with a search for lower electronic states, in the DFT code, 10 runs (107 to 147 atoms): 25 to 44 s each on one H100.", "RPBE stresses of the perfect crystal, for its lattice, in the DFT code (1 atoms): 5 s on 16 vCPUs (AMD EPYC).", "RPBE single point, with a search for lower electronic states, in the DFT code, 10 runs (107 to 147 atoms): 26 to 43 s each on one H100.", "r²SCAN single point, with a search for lower electronic states, in the DFT code (147 atoms): 59 s on one H200.", "PBEsol single point, with a search for lower electronic states, in the DFT code (147 atoms): 34 s on one H200.", "RPBE single point, with a search for lower electronic states, in the DFT code (147 atoms): 35 s on one H200.", "r²SCAN relaxations of forms, paths and saddles in the DFT code, 8 runs (107 to 108 atoms): 292 to 1,163 s each on 16 vCPUs (AMD EPYC 9755, Intel Xeon 6975P-C, Intel Xeon Platinum 8124M)."]}